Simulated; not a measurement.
{"formula": "CaW2Si2C", "space_group": "P4/mmm", "property": "Bader charges", "method": {"name": "r²SCAN, with Bader's analysis of the density", "program": "our DFT code", "known_error": "In our tests on over 100 crystals, our DFT code's and VASP's mean charges of an element differed by 0.01 e in the median, and by about 0.3 e at most, in perchlorates, where our DFT code's match a calculation with all the electrons."}, "notes": ["A Bader charge is not an oxidation state: in a salt it's usually smaller, and in an alloy it also counts how the atoms share the space.", "Our own script averages the atoms' charges, and gives any maximum of the density on a bond between two like atoms of a non-metal or metalloid to those atoms.", "Electrons between the atoms, as in an electride, count as an atom's unless the density has a maximum there.", "The values leave out spin–orbit coupling."], "structure": {"cell": {"a": 4.185, "c": 5.438}, "sites": [["Ca", "1a", 0, 0, 0], ["W", "2e", 0, 0.5, 0.5], ["Si", "2h", 0.5, 0.5, 0.2194], ["C", "1b", 0, 0, 0.5]], "relaxed_in": "r²SCAN", "starting_structure": "a calculated one from the Alexandria database"}, "values": {"mean_charges_e": {"Ca": 1.41, "W": 0.69, "Si": -0.58, "C": -1.62}, "mean_basin_volumes_Å3": {"Ca": 12.8, "W": 16.2, "Si": 19.2, "C": 11.6}}, "ground_state": {"method": "r²SCAN", "program": "our DFT code", "energy_above_hull_meV_per_atom": 87, "magnetic_order": "none"}, "run_times": {"this_property": ["Our DFT code, r²SCAN single point with Bader charges (6 atoms, 864 k-points): 23 s on 4 vCPUs (Intel Xeon)."]}}